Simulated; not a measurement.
{"formula": "C30H24O4P2", "space_group": "P-1", "property": "orbital make-up of the electronic states", "method": {"name": "r²SCAN+rVV10, with Löwdin's projections of the states", "program": "our DFT code", "known_error": "In our tests on 61 crystals, our DFT code and VASP agreed within 0.05 eV on a centre and 1 point on a share nine times in ten, but another choice of orbitals often changes a share by 10 to 60% of itself, and typically moves a centre by 0.1 eV, or by 0.3 for an early metal's d and 0.7 for a metal's p."}, "notes": ["Our DFT code projects the states on free atoms' orbitals, made orthogonal by Löwdin's method, and our own script averages over energy, so counts and shares are approximate.", "A shell's centre is the mean energy of the middle 80% of its filled states, over all its element's atoms, and its marks are the means around their 10% and 90% points. Its count includes its share of the bonds, so a formally empty shell has one too.", "What a shell has below the lowest energy that is counted, as in the 2s bands of N, O and F, is left out, so its count can be short.", "Energies are from the valence-band top, and states are counted down to −12 eV. A shell may have gaps between its marks, so its centre is a mean and needn't be a level. Weight in a distant band can pull a mark far out, and the centre too.", "The shares of the highest filled and the lowest empty state are means over any states that are degenerate with them. Those within 0.3 eV can differ, since a flatter band nearby can outweigh that state.", "The rest of the states lies in shells that aren't named, such as most elements' outer s, or in no orbital, as between the atoms.", "The remaining notes are on the crystal's structure and ground state.", "In a crystal of molecules, the gap in r²SCAN+rVV10 was typically 35 to 45% narrower than by G₀W₀ in our tests."], "structure": {"cell": {"a": 7.357, "b": 8.512, "c": 9.647, "alpha": 90.73, "beta": 92.87, "gamma": 96.63}, "sites": [["C", "2i", 0.009, 0.3261, 0.3633], ["C", "2i", 0.0231, 0.1952, 0.5831], ["C", "2i", 0.0639, 0.7882, 0.5462], ["C", "2i", 0.0804, 0.3748, 0.9491], ["C", "2i", 0.1031, 0.6147, 0.0851], ["C", "2i", 0.1668, 0.4256, 0.403], ["C", "2i", 0.1843, 0.4878, 0.0338], ["C", "2i", 0.1825, 0.2945, 0.6229], ["C", "2i", 0.253, 0.4105, 0.5327], ["C", "2i", 0.3321, 0.9576, 0.8638], ["C", "2i", 0.3925, 0.0829, 0.7793], ["C", "2i", 0.4076, 0.8158, 0.8541], ["C", "2i", 0.3981, 0.0776, 0.3243], ["C", "2i", 0.4591, 0.2023, 0.2401], ["C", "2i", 0.4716, 0.9351, 0.3144], ["H", "2i", 0.0318, 0.8952, 0.347], ["H", "2i", 0.0587, 0.6617, 0.7379], ["H", "2i", 0.188, 0.8646, 0.5776], ["H", "2i", 0.183, 0.7047, 0.1504], ["H", "2i", 0.2234, 0.5149, 0.3331], ["H", "2i", 0.2281, 0.9716, 0.9373], ["H", "2i", 0.3275, 0.4791, 0.0592], ["H", "2i", 0.2945, 0.0926, 0.3981], ["H", "2i", 0.3628, 0.718, 0.9195], ["H", "2i", 0.3743, 0.4888, 0.5664], ["H", "2i", 0.4045, 0.3146, 0.2476], ["H", "2i", 0.4247, 0.8374, 0.3802], ["P", "2i", 0.3095, 0.2723, 0.7835], ["O", "2i", 0.1603, 0.2453, 0.9003], ["O", "2i", 0.4549, 0.4062, 0.8084]], "relaxed_in": "r²SCAN+rVV10", "starting_structure": "a measured one from the Crystallography Open Database"}, "values": {"filled_shells": {"C 2p": {"electrons_per_atom": 2.9, "centre_eV": -4.15, "lower_mark_eV": -9.0, "upper_mark_eV": -0.6}, "H 1s": {"electrons_per_atom": 0.7, "centre_eV": -5.25, "lower_mark_eV": -9.3, "upper_mark_eV": -2.6}, "P 3p": {"electrons_per_atom": 1.6, "centre_eV": -5.54, "lower_mark_eV": -9.7, "upper_mark_eV": -2.3}, "O 2p": {"electrons_per_atom": 4.8, "centre_eV": -3.2, "lower_mark_eV": -7.7, "upper_mark_eV": -0.9}}, "shares_within_0.3_eV_of_the_valence_band_top_percent": {"C 2p": 84, "O 2p": 14, "P 3p": 1, "the rest": 2}, "shares_within_0.3_eV_of_the_conduction_band_bottom_percent": {"C 2p": 84, "P 3p": 5, "O 2p": 2, "the rest": 9}, "shares_of_the_highest_filled_state_percent": {"C 2p": 78, "O 2p": 19, "P 3p": 1, "the rest": 2}, "shares_of_the_lowest_empty_state_percent": {"C 2p": 82, "P 3p": 5, "O 2p": 2, "the rest": 10}}, "ground_state": {"method": "r²SCAN+rVV10", "program": "our DFT code", "energy_above_hull_meV_per_atom": 178, "magnetic_order": "none"}, "run_times": {"this_property": ["Our DFT code, r²SCAN+rVV10 single point with density of states (60 atoms, 36 k-points, 336-point k-mesh for the density of states): 2.5 min on 16 vCPUs (AMD EPYC)."]}}